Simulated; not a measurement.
{"film": "amorphous In–Zn oxide (In:Zn = 1:2)", "defect": "an oxygen vacancy", "method": "Plane-wave PAW DFT in VASP 6.6.1, with the potentials In_d, Ga_d_GW, Zn, O and H, at 450 eV, in a periodic amorphous cell of about 72 metal atoms, made self-consistent at the one k-point (¼, ¼, ¼). Each run begins with a rough one in PBEsol, which in a charged cell gives a BRMIX warning, as it starts from neutral atoms. Every run is a single point at a structure that r²SCAN relaxed in our DFT code, in a cell that a learned potential had quenched. A defect's structure is a minimum from a search about one site. It needn't be the lowest there, nor its charge the stable one. The cell has one defect for about 100 O, and a uniform background cancels any charge. Its O are matched to the perfect film's by the least movement, which also names any vacant site, and a distance from the defect is from the nearest of that site and its H. r²SCAN and LAK are meta-GGAs, and HSE06 is a screened hybrid. A shift is a core electron's binding energy, as XPS sees it, less its element's mean in the perfect cell. An initial-state shift has no hole, and is that of the depth of r²SCAN's 1s level, for the metals too. A shift with the hole comes from the cost in total energy of taking an electron from one atom's O 1s, In 3d, Ga 2p or Zn 2p shell and out of the cell, while the valence electrons relax, without spin, and the atoms and the other core electrons are held. That cost less the 1s level's depth is set against its mean over eight O, or two atoms of that metal, drawn at random from the perfect cell, and the difference is added to the initial-state shift. A defect's cell is aligned with the perfect one on the levels of the half of the atoms that lie furthest from the defect. The atoms described are any hydroxyl's O, the nearest metal to any H on metal and, where electrons are trapped, the nearby metal or pair of metals whose spheres gain most s electrons in r²SCAN. Beside an H, those must also match the metals that hold the electrons in our DFT code. If that leaves no O or no metal, the most changed one is added, which is that within 4 Å whose 1s level the defect moves most, up or down. In, Ga and Zn count as bonded to O within 2.65, 2.35 and 2.5 Å, and to H within 2.45, 2.2 and 2.25, and H to O within 1.3.", "film's_making": "The film is modelled by 7 cubic, periodic and stoichiometric cells of 156 atoms, with no surface and no hydrogen of their own. A learned potential cooled each from a melt, at 10 K/ps from 1,900 to 700 K, at no pressure. 1 more of this film's cells was dropped for beginning to crystallise. r²SCAN relaxed the cells to zero pressure, though a cube keeps a shear stress of about 1 GPa, and aged them: it put a vacancy (neutral, and +2) or a proton at each O, or a hydride beside each metal atom, relaxed, undid that and relaxed again, and kept any form that was over 0.04 eV lower with no O–O or metal–metal bond. A wider search can still find lower ones. A sputtered or ALD film isn't made so, and its structure may differ.", "known_errors": "An initial-state shift can have the wrong sign beside a defect: in our first 450 or so defects, r²SCAN's hole added 0.4 to 1.0 eV at a hydroxyl, and took 0.3 to 1.0 eV from a metal with trapped electrons, 0.2 ± 0.1 from a hydride's metal and 0.1 ± 0.2 from an O beside a vacancy. Beside a charged defect that was alone, with no free carriers, the shifts would be roughly 0.2 eV higher for each positive charge and lower for each negative one, which can be 100% of them, and that isn't added. The few drawn atoms leave the zero of the shifts with a hole unsure by about 0.04 eV, or 8% of a shift of 0.5 eV. In five defects' cells, a cutoff of 600 eV or four k-points moved r²SCAN's shifts by at most 0.01 eV, or 2% of their mean size. Between gases, such shifts were within about 5% of those of PySCF with all electrons, though each metal had only two or three gases. No larger cell was tried, and no second code has repeated a film.", "lab_check": "Against hydroxyls' measured O 1s shifts in eight crystalline hydroxides and oxyhydroxides, r²SCAN's were 14% (0.16 eV) off on average, mostly too small, which passes our bar of 25%. LAK's and HSE06's were 12% off. In amorphous InGaZnO₄, ZnGa₂O₄ and ZnAl₂O₄, seven separations of O 1s from a metal's line, less the same in that metal's own oxide, were 92% (0.23 eV) off in r²SCAN, which misses that bar, though the sources themselves scatter by 0.1 to 0.3 eV. The shifts of metal–metal bonds in GaSe and InSe had the right sign and were 33% too small, but are too few for a test. No shift at a vacancy or a hydride was checked.", "series": "XPS shifts: oxygen vacancies in amorphous In–Zn oxide (In:Zn = 1:2)", "cell": {"name": "cell 2, site 115", "atoms_with_no_defect": "In24 Zn48 O84", "side_Å": 12.53, "film's_density_g/cm³": 6.17}, "charge": "+2", "metals_about_the_vacant_site_in_the_perfect_film": "In3Zn", "atoms_within_4_Å_of_the_defect_or_described_below,_by_their_numbers_in_this_cell,_xyz_in_Å": "the vacant site: 0.00 0.00 0.00; In 6: 0.93 -1.26 1.75; O 75: -0.69 -2.11 0.90; Zn 32: 0.98 -0.29 -2.33; In 5: -2.41 -1.10 0.44; O 131: 2.53 -0.07 1.33; O 147: -0.56 2.36 -1.63; O 146: -2.18 -1.35 -1.56; In 17: -0.54 3.13 0.27; O 129: -2.83 0.70 1.33; O 123: 1.52 2.76 0.81; O 81: 2.15 1.20 -2.13; In 13: 2.98 1.33 -0.14; O 140: 0.40 0.38 3.28; O 120: 1.13 -2.17 -2.34; O 124: -0.54 0.12 -3.40; Zn 62: -2.29 0.33 -2.73; O 117: 2.29 -2.81 0.82; O 83: -1.03 2.77 2.30; In 7: -0.98 -2.91 -2.37; Zn 64: 1.71 -3.50 -0.92", "atoms": [{"line": "O 1s of atom 75", "is": "the most changed O within 4 Å", "neighbours_(and_how_many_O_each_metal_has)": "Zn at 1.95 Å (4 O), In at 2.02 Å (5 O), In at 2.04 Å (4 O)", "from_the_defect_Å": 2.39, "in_the_perfect_film": "Zn at 1.92 Å (4 O), In at 2.03 Å (5 O), In at 2.08 Å (6 O)", "moved_from_there_Å": 0.62, "initial-state_shift_in_r²SCAN_eV": 0.18, "of_which_the_change_from_the_perfect_film_eV": 0.64, "shift_with_the_hole_eV": {"r²SCAN": 0.27, "LAK": 0.28, "HSE06": 0.28}}, {"line": "Zn 2p of atom 32", "is": "the most changed metal within 4 Å", "neighbours": "O at 1.88, 1.90 and 1.90 Å; nearest metal Zn at 2.83 Å", "from_the_defect_Å": 2.55, "in_the_perfect_film": "O at 1.94, 1.99, 2.02 and 2.03 Å; nearest metal Zn at 3.05 Å", "moved_from_there_Å": 0.61, "initial-state_shift_in_r²SCAN_eV": 0.74, "of_which_the_change_from_the_perfect_film_eV": 1.03, "shift_with_the_hole_eV": {"r²SCAN": 0.59, "LAK": 0.54, "HSE06": 0.6}}], "other_atoms_within_4_Å": {"columns": "the atom (and its neighbours), its distance from the defect in Å, its initial-state shift in r²SCAN, and the change in that from the perfect film, in eV", "rows": ["In 6 (5 O, was 6 O) 2.35 0.15 0.45", "In 5 (4 O, was 5 O) 2.69 0.05 0.27", "O 131 (In2Zn2) 2.86 0.42 0.30", "O 147 (In2Zn) 2.93 -0.35 0.24", "O 146 (In2Zn2) 3.00 0.19 0.11", "In 17 (5 O, was 6 O) 3.19 0.00 -0.03", "O 129 (In2Zn, was In3Zn) 3.21 -0.19 -0.21", "O 123 (In3Zn) 3.25 0.53 0.24", "O 81 (In3Zn) 3.26 0.60 0.43", "In 13 (5 O) 3.27 0.16 0.15", "O 140 (In4) 3.32 -0.03 0.41", "O 120 (InZn3) 3.38 0.19 0.27", "O 124 (Zn3) 3.44 -0.46 0.13", "Zn 62 (4 O) 3.58 -0.32 -0.15", "O 117 (InZn3) 3.72 0.20 0.05", "O 83 (In3Zn) 3.75 0.00 0.19", "In 7 (5 O) 3.88 0.21 0.09", "Zn 64 (4 O) 4.00 -0.03 0.11"]}, "initial-state_shifts_in_r²SCAN_of_the_cell's_83_O": {"mean_change_from_the_perfect_film_of_the_12_within_4_Å_eV": 0.23, "greatest_eV": {"here": 0.77, "at_the_same_sites_in_the_perfect_film": 0.76}, "number_over_+0.8_eV": {"here": 0, "at_the_same_sites_in_the_perfect_film": 0}}, "rough_addition_to_the_shifts_beside_the_defect_if_it_were_alone,_with_no_background_or_free_carriers,_as_a_point_charge_in_the_film's_calculated_static_permittivity_eV": 0.38, "mean_seconds_for_one_hole_on_16_vCPUs,_with_the_last_two_starting_from_r²SCAN's_orbitals": {"the start in PBEsol": 210, "r²SCAN": 416, "LAK": 534, "HSE06": 2056}, "run_times": ["r²SCAN ground state, with core levels and field gradients, in VASP, 2 runs (155 to 156 atoms): 468 to 508 s each on 16 vCPUs (AMD EPYC, Intel Xeon).", "single points with a core hole in r²SCAN, then LAK, then HSE06, in VASP, 2 runs (155 atoms): 2,651 to 3,781 s each on 16 vCPUs (AMD EPYC, Intel Xeon).", "LAK ground state, with core levels and field gradients, in VASP (155 atoms): 742 s on 16 vCPUs (AMD EPYC).", "HSE06 ground state, with core levels and field gradients, in VASP (155 atoms): 2,461 s on 16 vCPUs (AMD EPYC)."]}